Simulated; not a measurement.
{"material": "amorphous SiO₂/largely crystalline HfO₂ with an oxide layer of 50% Al and 50% Eu", "family": "dipole layers between amorphous silica and largely crystalline hafnia", "design": {"dopant": "Eu", "codopant": "Al", "share": 50}, "added_cations_1e14_per_cm2": {"Al": 3.63, "Eu": 3.63}, "method": "Learned potentials made this structure. NEP89 quenched the two films, and PET-MAD relaxed them, and then, with every mass set to 25 u, melted the middle of the stack at 5000 K, held it at 3200 K for 4.5 ps, cooled it to 1400 K in 9 ps and then to 100 K, and relaxed it. r²SCAN in VASP at 420 eV (PAW, Γ point, dipole correction) then relaxed it for up to 12 steps, towards 0.12 eV/Å. Atoms tagged 0 stayed where the potentials put them, and those tagged 2 moved as one body. A threshold shift is the vacuum step of a blank, which is the same stack with a layer of HfO₂, less this stack's. The learned potential is poor for open 4f shells, so it melted Y in place of Eu, and only the DFT relaxation tells the two apart. There Eu is trivalent, with its 4f electrons held in the core, so their levels are left out of the gap. Our DFT code has no PAW file of Eu, Gd or Yb with 4f in the core, so VASP calculated these cells. The undoped ones are our DFT code's.", "check_against_measurements": "This method missed its check: for six elements, differences between mean shifts were 0.32 V off, where 0.25 was allowed and predicting no change gives 0.44. That supports a large change's direction, and not its size. The other quantities are unchecked. Measured with Al alone, in other stacks: +40 mV for each 10¹⁴/cm² (Suarez-Segovia et al., IEEE Electron Device Letters), and +0.12 V for 0.56 nm of its oxide (Zheng et al., IEEE Transactions on Electron Devices, 2022). No measured shift was compared for Eu.", "limits": "There is no silicon channel, gate metal or fixed charge, and the layer was put at the interface by hand. The potentials have no explicit long-range electrostatics. PET-MAD's energies favour large dipoles more than r²SCAN's do, so it probably exaggerates differences between layers. The slab's free faces can set its gap. The melt's height is fixed by an assumed volume for each oxide, which the added thickness mostly repeats.", "note": "This is one small glass. Its step scatters from glass to glass by 0.6 to 1.2 V, depending on the layer, so only the mean of many is a prediction. A state's shares are of its weight inside VASP's PAW spheres, and another division would give other shares.", "zero_of_the_shifts": "The blank only adds HfO₂ to HfO₂, which should shift nothing, yet its vacuum step lies 0.26 ± 0.05 V from that of the stack with no layer, for an unknown cause. So the zero of these shifts is unsure by about that much, and those from the blank were mostly more negative than the measured ones. This layer's mean shift is negative from the blank and positive from the stack with no layer, so the calculation doesn't show which way it moves a threshold.", "threshold_shift_of_all_cells_V": {"mean": -0.202, "standard_error": 0.072, "cells": 128, "mean_from_the_stack_with_no_layer": 0.062}, "r2SCAN": {"vacuum_step_hafnia_less_silica_eV": -0.89, "slab_gap_eV": 4.294, "highest_filled_state_shares": {"O": 0.9, "Si": 0.0, "Hf": 0.07, "Al": 0.0, "Eu": 0.04}, "lowest_empty_state_shares": {"O": 0.29, "Si": 0.1, "Hf": 0.2, "Al": 0.01, "Eu": 0.39}, "threshold_shift_V": -0.126, "largest_force_left_eV_per_angstrom": 0.09, "dopants": {"Al": {"effective_coordination_number": 4.16, "oxygen_bond_angstrom": 1.796, "share_of_its_oxygens_on_Si": 0.38, "share_of_its_oxygens_on_Hf": 0.69}, "Eu": {"effective_coordination_number": 5.51, "oxygen_bond_angstrom": 2.272, "share_of_its_oxygens_on_Si": 0.23, "share_of_its_oxygens_on_Hf": 0.73}}, "Si_O_Si_bridges": 44, "oxygens_on_one_Si": 8, "O_O_bonds": 0}, "structure_from_the_learned_potentials": {"cell_angstrom": [10.5, 10.5, 29.0], "elements": "O Si O O O Si Si Si Si O O Si O O O O Si O O O O O O Si O Si O O O O O Si O O O O Si O O Si O O Si O Si Si O O O Si Si Si Si O Si Si O Si O O O Si Si O O O O O O O O O O Hf O O O Hf Hf Hf O O O Hf O O O O Hf Hf Hf Hf O Hf Hf O O O O O Hf Hf O O O Hf Hf Hf O O O O O O O Hf O O O O O O O Hf O O Hf Hf Hf O O Hf O O O O Hf O O O O O O Hf O O O Al Eu O Eu Eu O O O Al O O Al Eu O O O Al", "tags": "10011101111111000001100011010111011110101011100001010001110100000111000122221112212121111111212211222121222122221112111221121212211122112211221211111111111111111111", "positions_angstrom": [[6.63, 10.385, 11.444], [4.524, 10.298, 5.932], [1.972, 4.996, 6.478], [3.168, 0.043, 9.732], [1.181, 0.966, 10.821], [4.296, 3.572, 12.379], [3.104, 3.962, 7.048], [8.319, 6.743, 11.347], [6.038, 8.887, 11.275], [1.07, 8.831, 10.044], [7.424, 8.052, 11.084], [2.346, 9.094, 13.566], [2.972, 2.548, 12.628], [7.229, 3.096, 10.567], [4.598, 0.019, 7.57], [3.506, 0.895, 5.268], [0.924, 6.164, 6.943], [7.426, 4.479, 6.325], [9.435, 8.549, 8.642], [8.578, 6.42, 12.922], [9.345, 9.936, 12.273], [1.912, 10.171, 6.873], [0.801, 6.593, 8.512], [9.848, 1.529, 6.276], [0.923, 9.803, 14.112], [8.349, 5.186, 13.984], [3.828, 8.836, 5.707], [8.185, 1.574, 12.318], [4.62, 3.964, 6.381], [3.958, 4.993, 13.168], [5.285, 8.422, 12.61], [0.05, 7.7, 9.465], [3.237, 8.404, 8.226], [5.731, 2.93, 12.768], [7.072, 5.38, 14.895], [1.712, 3.478, 10.543], [1.932, 10.049, 10.638], [7.57, 10.186, 7.525], [8.178, 3.925, 12.992], [2.565, 8.672, 6.752], [2.517, 9.647, 12.071], [9.697, 3.078, 6.682], [7.275, 2.899, 12.171], [2.693, 5.887, 11.011], [2.614, 5.944, 12.685], [2.15, 1.126, 6.151], [9.974, 0.565, 7.589], [9.91, 5.659, 6.559], [6.497, 2.114, 6.912], [2.953, 4.507, 10.119], [7.138, 0.727, 6.341], [8.218, 0.2, 11.413], [8.919, 4.444, 7.03], [8.658, 4.427, 8.649], [4.135, 9.626, 8.854], [7.329, 4.366, 9.578], [5.205, 8.924, 9.86], [1.598, 2.286, 11.659], [6.092, 4.233, 8.527], [2.532, 7.45, 13.382], [2.488, 2.455, 7.047], [8.942, 10.105, 8.407], [6.124, 3.7, 6.984], [1.508, 7.546, 6.269], [8.492, 1.073, 5.496], [7.418, 5.615, 10.59], [8.694, 0.283, 9.861], [9.781, 6.919, 10.652], [3.309, 4.565, 8.513], [6.03, 0.002, 5.396], [0.724, 1.404, 5.419], [4.294, 3.857, 10.789], [3.552, 2.757, 21.914], [5.302, 3.874, 22.195], [0.055, 5.284, 21.713], [5.295, 5.245, 23.664], [1.823, 6.697, 19.574], [3.475, 0.406, 16.298], [8.724, 8.029, 18.168], [7.054, 1.291, 23.304], [7.052, 0.034, 21.723], [8.741, 9.398, 19.968], [1.8, 10.494, 23.676], [5.45, 2.761, 18.006], [7.049, 8.008, 21.906], [7.08, 4.09, 18.089], [5.217, 7.906, 15.721], [8.97, 9.241, 16.34], [0.244, 10.221, 16.252], [3.534, 0.544, 19.715], [2.07, 8.275, 18.353], [0.016, 0.206, 19.616], [3.54, 5.285, 21.713], [7.138, 0.312, 19.61], [8.805, 3.872, 22.198], [8.798, 5.247, 23.665], [7.105, 9.62, 17.921], [5.23, 4.09, 20.017], [8.807, 10.495, 23.675], [5.302, 10.495, 23.678], [5.299, 9.125, 22.205], [1.506, 2.73, 17.976], [3.549, 0.033, 21.721], [10.059, 6.524, 17.456], [0.054, 2.758, 21.916], [3.545, 6.536, 23.299], [1.802, 3.875, 22.202], [7.561, 0.254, 16.122], [0.053, 0.035, 21.717], [0.048, 8.009, 21.908], [5.306, 2.438, 23.724], [1.794, 7.688, 23.728], [8.635, 4.1, 20.117], [8.653, 6.736, 19.73], [5.367, 9.526, 20.108], [3.553, 1.288, 23.304], [1.653, 1.453, 19.765], [0.116, 9.089, 18.246], [9.64, 4.784, 14.976], [1.804, 2.437, 23.732], [5.3, 7.685, 23.726], [1.924, 4.082, 19.48], [5.411, 1.48, 19.582], [7.047, 6.538, 23.294], [0.486, 2.052, 12.883], [7.044, 5.284, 21.709], [3.64, 5.464, 19.338], [8.8, 9.126, 22.201], [0.054, 1.286, 23.305], [7.013, 6.844, 17.765], [1.974, 9.269, 16.476], [6.978, 5.507, 19.596], [7.056, 2.759, 21.911], [8.795, 7.688, 23.725], [5.284, 6.632, 19.78], [1.958, 9.451, 20.032], [1.798, 9.126, 22.202], [3.547, 8.008, 21.914], [0.152, 1.126, 17.724], [1.35, 4.258, 16.506], [1.798, 5.246, 23.675], [8.803, 2.438, 23.731], [5.299, 1.3, 16.422], [0.048, 6.54, 23.298], [3.674, 9.819, 18.099], [3.612, 9.748, 14.443], [1.902, 1.545, 15.838], [10.115, 0.491, 13.418], [10.486, 5.481, 19.541], [9.398, 0.879, 15.024], [5.345, 8.278, 18.299], [1.136, 3.454, 14.503], [3.389, 1.908, 17.997], [8.893, 1.483, 19.771], [3.595, 6.997, 17.843], [5.295, 8.92, 14.302], [1.398, 5.071, 13.222], [4.401, 4.473, 17.568], [10.21, 4.996, 16.633], [5.593, 5.906, 16.24], [7.456, 1.685, 17.785], [9.915, 3.748, 17.921], [6.542, 10.081, 14.681], [8.49, 2.967, 18.694]]}, "structure_after_r2SCAN": {"cell_angstrom": [10.5, 10.5, 29.0], "elements": "O Si O O O Si Si Si Si O O Si O O O O Si O O O O O O Si O Si O O O O O Si O O O O Si O O Si O O Si O Si Si O O O Si Si Si Si O Si Si O Si O O O Si Si O O O O O O O O O O Hf O O O Hf Hf Hf O O O Hf O O O O Hf Hf Hf Hf O Hf Hf O O O O O Hf Hf O O O Hf Hf Hf O O O O O O O Hf O O O O O O O Hf O O Hf Hf Hf O O Hf O O O O Hf O O O O O O Hf O O O Al Eu O Eu Eu O O O Al O O Al Eu O O O Al", "tags": "10011101111111000001100011010111011110101011100001010001110100000111000122221112212121111111212211222121222122221112111221121212211122112211221211111111111111111111", "positions_angstrom": [[6.606, 10.348, 11.418], [4.524, 10.298, 5.932], [1.972, 4.996, 6.478], [3.179, 0.062, 9.707], [1.17, 1.002, 10.707], [4.298, 3.58, 12.354], [3.104, 3.962, 7.048], [8.325, 6.73, 11.31], [6.04, 8.846, 11.215], [1.071, 8.841, 10.008], [7.439, 8.04, 11.02], [2.331, 9.132, 13.495], [2.956, 2.563, 12.563], [7.201, 3.045, 10.517], [4.598, 0.019, 7.57], [3.506, 0.895, 5.268], [0.924, 6.164, 6.943], [7.426, 4.479, 6.325], [9.435, 8.549, 8.642], [8.581, 6.424, 12.882], [9.355, 9.918, 12.197], [1.912, 10.171, 6.873], [0.801, 6.593, 8.512], [9.848, 1.529, 6.276], [0.903, 9.848, 13.996], [8.383, 5.135, 13.872], [3.828, 8.836, 5.707], [8.154, 1.531, 12.305], [4.62, 3.964, 6.381], [3.932, 4.992, 13.168], [5.258, 8.347, 12.518], [0.052, 7.701, 9.457], [3.237, 8.404, 8.226], [5.73, 2.934, 12.748], [7.089, 5.255, 14.768], [1.718, 3.533, 10.501], [1.917, 10.076, 10.581], [7.57, 10.186, 7.525], [8.222, 3.917, 12.83], [2.565, 8.672, 6.752], [2.515, 9.69, 12.005], [9.697, 3.078, 6.682], [7.267, 2.868, 12.12], [2.757, 5.947, 10.963], [2.614, 5.998, 12.625], [2.15, 1.126, 6.151], [9.974, 0.565, 7.589], [9.91, 5.659, 6.559], [6.497, 2.114, 6.912], [2.972, 4.549, 10.101], [7.138, 0.727, 6.341], [8.19, 0.168, 11.381], [8.919, 4.444, 7.03], [8.658, 4.427, 8.649], [4.135, 9.626, 8.854], [7.327, 4.345, 9.572], [5.223, 8.902, 9.803], [1.577, 2.307, 11.569], [6.092, 4.233, 8.527], [2.539, 7.492, 13.329], [2.488, 2.455, 7.047], [8.942, 10.105, 8.407], [6.124, 3.7, 6.984], [1.508, 7.546, 6.269], [8.492, 1.073, 5.496], [7.41, 5.588, 10.587], [8.664, 0.3, 9.838], [9.789, 6.898, 10.626], [3.309, 4.565, 8.513], [6.03, 0.002, 5.396], [0.724, 1.404, 5.419], [4.307, 3.889, 10.774], [3.496, 2.686, 21.7], [5.246, 3.803, 21.981], [-0.001, 5.213, 21.499], [5.239, 5.174, 23.45], [1.814, 6.64, 19.379], [3.44, 0.376, 16.176], [8.658, 7.946, 17.96], [6.998, 1.22, 23.09], [6.996, -0.037, 21.508], [8.692, 9.327, 19.774], [1.744, 10.424, 23.462], [5.395, 2.704, 17.873], [6.993, 7.937, 21.691], [7.017, 4.016, 17.896], [5.193, 7.909, 15.568], [8.918, 9.172, 16.146], [0.185, 10.133, 16.091], [3.482, 0.477, 19.54], [2.017, 8.211, 18.149], [-0.04, 0.107, 19.422], [3.484, 5.214, 21.499], [7.093, 0.237, 19.426], [8.749, 3.802, 21.984], [8.742, 5.177, 23.451], [7.087, 9.565, 17.727], [5.173, 3.989, 19.801], [8.751, 10.424, 23.46], [5.246, 10.425, 23.464], [5.243, 9.055, 21.991], [1.472, 2.627, 17.834], [3.493, -0.038, 21.507], [9.97, 6.462, 17.236], [-0.002, 2.687, 21.701], [3.489, 6.465, 23.084], [1.746, 3.804, 21.987], [7.534, 0.21, 15.972], [-0.003, -0.036, 21.503], [-0.008, 7.938, 21.694], [5.25, 2.367, 23.51], [1.738, 7.617, 23.514], [8.56, 4.02, 19.908], [8.573, 6.683, 19.528], [5.314, 9.458, 19.917], [3.497, 1.218, 23.09], [1.588, 1.369, 19.584], [0.064, 8.982, 18.053], [9.676, 4.71, 14.817], [1.748, 2.367, 23.518], [5.244, 7.614, 23.512], [1.899, 3.985, 19.346], [5.37, 1.382, 19.396], [6.991, 6.467, 23.08], [0.461, 2.067, 12.776], [6.988, 5.213, 21.495], [3.57, 5.386, 19.124], [8.744, 9.055, 21.987], [-0.002, 1.216, 23.091], [6.983, 6.748, 17.552], [1.926, 9.196, 16.276], [6.933, 5.435, 19.387], [7.0, 2.688, 21.697], [8.739, 7.617, 23.511], [5.223, 6.519, 19.552], [1.897, 9.375, 19.833], [1.742, 9.055, 21.988], [3.491, 7.938, 21.7], [0.129, 1.022, 17.553], [1.344, 4.251, 16.448], [1.742, 5.175, 23.461], [8.747, 2.368, 23.517], [5.244, 1.233, 16.264], [-0.008, 6.469, 23.084], [3.585, 9.761, 17.923], [3.618, 9.783, 14.328], [1.901, 1.55, 15.74], [10.08, 0.532, 13.318], [10.452, 5.413, 19.332], [9.366, 0.86, 14.925], [5.286, 8.203, 18.069], [1.261, 3.46, 14.4], [3.356, 1.842, 17.87], [8.848, 1.397, 19.56], [3.504, 6.898, 17.602], [5.275, 8.934, 14.172], [1.364, 5.149, 13.092], [4.309, 4.37, 17.388], [10.177, 4.911, 16.478], [5.472, 5.81, 15.997], [7.39, 1.622, 17.607], [9.861, 3.631, 17.715], [6.55, 10.065, 14.502], [8.431, 2.882, 18.497]]}, "run_times": ["melt and quench of 2 cells with the learned potential PET-MAD, 64 runs (164 atoms): 2,429 to 6,359 s each on 4 vCPUs (AMD EPYC, Intel Xeon).", "r²SCAN relaxation in VASP, 128 runs (164 atoms): 1,006 to 4,947 s each on 16 vCPUs (AMD EPYC, Intel Xeon).", "HSE06 single point in VASP, 4 runs (164 atoms): 1,212 to 1,855 s each on 16 vCPUs (AMD EPYC)."]}